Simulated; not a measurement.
{"formula": "PtIn6Ge2O9", "space_group": "Fm-3m", "property": "lattice thermal conductivity", "of": {"temperature_K": 600}, "method": {"name": "the phonons' Boltzmann equation with three-phonon, four-phonon and isotope scattering, and wave-like tunnelling between branches, on forces from r²SCAN", "program": "The DFT code, phono3py 4.13 and FourPhonon 1.3, with our own scripts for the force constants", "known_error": "In our tests near 300 K, some in PBEsol, crystals that were too anharmonic for this method or had imaginary modes came out at 0.3 to 4 times the measured value."}, "notes": ["An element's sites are numbered in the order in which the structure lists them.", "Wavevectors q are in the reciprocal axes of the conventional cell.", "The values leave out spin–orbit coupling.", "The remaining notes are on the crystal's structure and ground state.", "The gap of an oxide of Zn, Cd, In or tetravalent Sn in r²SCAN is often half the real one."], "caution": "Some of these results are doubtful; see the notes after them.", "values": {"conductivity_W_per_m_K": null}, "structure": {"cell": {"a": 10.1}, "sites": [["Pt", "4a", 0, 0, 0], ["In", "24e", 0.2615, 0, 0], ["Ge", "8c", 0.25, 0.25, 0.25], ["O", "4b", 0.5, 0.5, 0.5], ["O", "32f", 0.3504, 0.3504, 0.3504]], "relaxed_in": "r²SCAN", "starting_structure": "a measured one from the Crystallography Open Database"}, "ground_state": {"method": "r²SCAN", "program": "dft", "energy_above_hull_meV_per_atom": 0, "magnetic_order": "none"}, "notes_on_the_results": {"notes": ["The conductivity isn't settled, since at 600 K the calculated widths of its phonons are on average 11.2% of their frequencies, and we trust this perturbation theory only up to 8%. The fitted force constants give no imaginary phonon.", "The solution itself came to 1.19 W/(m K), as a mean over directions. That and the figures below may be far off, and count as no values. In our tests, crystals that were too anharmonic mostly came out at 0.4 to 0.9 times their measured conductivities, but CuI at 4 times. The force constants were fitted to the forces in 38 randomly displaced supercells, with Born charges found by perturbation theory with r²SCAN.", "The heat capacity is 2.73 MJ/(m³ K). In displacements as large as classical thermal motion's, the cubic forces are 21% of the harmonic ones. The strongest bonds set that figure, which says little of a loosely held atom. Over all the modes, most of which carry little heat, the phonons' widths are on average 11.2% of their frequencies. Four-phonon collisions make 27% of the scattering of those that carry the heat.", "Half of the heat is carried by phonons below 45 cm⁻¹, and nine tenths below 178, in a spectrum that reaches 776 and whose widest gap runs from 488 to 703. Half is carried by free paths of over 12 nm, in modes that hold 0.31% of the heat capacity. Half is carried by phonons that are faster than 2.6 km/s, and half by those that live longer than 3.2 ps. These medians follow whichever modes still carry the heat, so more scattering can raise them.", "By frequency, in steps of 50 cm⁻¹ from zero, the shares of the heat are 60, 18, 6, 7, 3 and 2%, with 3% above 300. By branch, counted from the lowest at each wavevector, the first 6 carry 16, 24, 30, 2, 1 and 4%, and the other 48 together 23%.", "These are the 8 modes with the largest shares of the heat on this mesh of 343 wavevectors, each with its number of equivalent wavevectors, its frequency, speed and lifetime, and their joint share: branch 3 at q = (1/7, 1/7, 1/7), ×8, 45 cm⁻¹, 5.2 km/s, 7.3 ps, 20.7%; branch 2 at q = (2/7, 0, 0), ×6, 29 cm⁻¹, 2.9 km/s, 11 ps, 6.6%; branch 1 at q = (2/7, 0, 0), ×6, 29 cm⁻¹, 2.9 km/s, 11 ps, 6.6%; branch 1 at q = (1/7, 1/7, 1/7), ×8, 21 cm⁻¹, 2.5 km/s, 7.8 ps, 5.3%; branch 2 at q = (1/7, 1/7, 1/7), ×8, 21 cm⁻¹, 2.5 km/s, 7.8 ps, 5.3%; branch 3 at q = (2/7, 0, 0), ×6, 47 cm⁻¹, 4.6 km/s, 3.0 ps, 4.7%; branch 2 at q = (3/7, 1/7, 1/7), ×24, 44 cm⁻¹, 2.4 km/s, 3.3 ps, 4.1%; branch 2 at q = (2/7, 2/7, 0), ×12, 40 cm⁻¹, 2.6 km/s, 5.0 ps, 4.1%. The modes nearest Γ also stand for the longer waves that the mesh misses, so their shares, and those of the lowest frequencies, depend on the mesh. The four-phonon rates are sampled at random, so the lifetime and share of a mode that is scattered mostly that way can be far off.", "It would be 28% higher without four-phonon scattering, the same with one isotope of each element, and the same by relaxation times. Tunnelling between modes gives 45% of it, or 0.54 W/(m K), which is left out of the shares of the heat above. Our own correction for the longest sound waves, which phono3py's mesh samples poorly, gives 11% of the conductivity. In grains of 100 nm, whose walls scatter every phonon, it is 1.09 W/(m K), or 92% as much. Of the heat in those grains, tunnelling aside, half is carried below 46 cm⁻¹ and nine tenths below 200, and the lowest three branches carry 64%. Tunnelling isn't calculated again for the mean values without four-phonon scattering, with one isotope of each element and in grains, but is held at 0.54 W/(m K).", "By the fitted force constants, the lowest optical mode at Γ is 75 cm⁻¹, with 95% of its kinetic energy on In; and the lowest mode of the waves that double the cell, at X, is 35 cm⁻¹, moving the atoms mostly across the wavevector, with 43% of its kinetic energy on In, 27% on Pt and 20% on O (14% on O2). Under 40 cm⁻¹ the fit can be off by tens of cm⁻¹, and can hide a weak instability.", "At 600 K its phonons are strongly damped. Heat then also shifts their frequencies, which is left out, and can change the value by a third or more.", "A separate calculation of its harmonic spectrum, by frozen waves, found no imaginary mode at its own wavevectors."]}, "run_times": {"this_property": ["Drawing of randomly displaced supercells: 1 s on 4 vCPUs (AMD EPYC).", "r²SCAN single point, 24 runs: from 19 s (54 atoms, 4 k-points) to 36 s (90 atoms, 2 k-points) on 4 vCPUs (AMD EPYC), summing to 10 min.", "r²SCAN single point, 18 runs: from 9 s (72 atoms, 4 k-points) to 25 s (90 atoms, 2×2×2 k-mesh) on 16 vCPUs (AMD EPYC), summing to 4.6 min.", "r²SCAN DFPT permittivity and Born charges with their ground state (18 atoms, 4×4×4 k-mesh, further k-points of its own for the field's response): 20 s on 16 vCPUs (AMD EPYC).", "phono3py and FourPhonon, phonon Boltzmann transport with three-phonon scattering and randomly sampled four-phonon processes, after a fit of force constants to given forces (18 atoms, 343 three-phonon q-points): 48 s on 16 vCPUs (AMD EPYC).", "Together these used 2.2 vCPU-hours."]}}